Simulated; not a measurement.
{"formula": "Ag3As0.75P0.25O4", "space_group": "P-43n", "property": "random alloy", "of": {"alloy": "Ag3As1-xPxO4", "x": 0.25}, "method": {"name": "r²SCAN on a special quasirandom cell of 128 atoms, at 0 K and without the entropy of mixing; the gap is HSE06's without spin–orbit coupling, self-consistent on one k-point, plus what a dense mesh adds in the end members, and with degenerate band edges averaged", "program": "The DFT code, and icet 4.0 for the arrangement", "known_error": "In our tests on 80 compounds of Cu or Ag, HSE06 missed the measured gap by 0.35 eV on average, and was usually too narrow."}, "notes": ["In our tests two codes' mixing energies differed by up to 1.3 meV per atom, which here would be 0.06 eV in the interaction parameter.", "The cell holds only 4 P atoms, so it is a rough stand-in for a random alloy.", "The distances are means over each shared site's 4 nearest atoms in the structure that is given, and leave out any bond that the cell has formed since."], "caution": "Some of these results are doubtful; see the notes after them.", "structure": {"cell": {"a": 6.11}, "sites": [["Ag", "6c", 0.25, 0.5, 0], [{"As": 0.75, "P": 0.25}, "2a", 0, 0, 0], ["O", "8e", 0.157, 0.157, 0.157]], "relaxed_in": "r²SCAN", "starting_structure": "one between the relaxed Ag3AsO4 and Ag3PO4, both begun in the structure of Ag3AsO4, which is a calculated one from the Materials Project"}, "values": {"band_gap_eV": 1.57, "band_gap_with_spin_orbit_eV": null, "gap_type": "indirect", "valence_top_at": "M", "conduction_bottom_at": "Γ", "least_direct_gap_eV": 1.73, "bowing_at_this_x_eV": null, "end_members_gaps_in_this_structure_eV": {"Ag3AsO4": 1.25, "Ag3PO4": 1.77}, "mixing_energy_meV_per_atom": -1.2, "interaction_parameter_eV_per_shared_site": -0.051, "formation_energy_eV_per_atom": -0.868, "density_g_per_cm3": 6.57, "volume_Å3_per_atom": 14.26, "volume_above_vegards_law_percent": 0.1, "mean_lengths_of_the_given_structures_bonds_Å": {"As–O": 1.7, "P–O": 1.55}}, "ground_state": {"method": "r²SCAN", "program": "dft", "energy_above_hull_meV_per_atom": 8}, "notes_on_the_results": {"notes": ["The cell didn't keep the structure that is given, since the atoms of one kind of site moved 0.27 Å together, so its values are those of a distorted form.", "The gap lies 0.2 eV above the line between the end members', which may come from a distortion that they weren't free to make, or from so small a cell's lack of the clusters that would narrow it.", "The gap with spin–orbit coupling has no value, since an end member's gap in r²SCAN is too narrow for the coupling's change to be told. Taken as it stands, the coupling's change of −0.02 eV would give 1.55 eV.", "The bowing has no value, since the cell left the end members' symmetry. Taken as they stand, the gaps would give −1.01 eV.", "By a learned potential, Ag3AsO4 would distort in this structure and gain 3 meV per atom. Its energy and volume leave that out, while the alloy's cell was free to distort, so the mixing energy may be too low, and the departure from Vegard's law may be the distortion's.", "By a learned potential, Ag3PO4 would distort in this structure and gain 4 meV per atom. Its energy and volume leave that out, while the alloy's cell was free to distort, so the mixing energy may be too low, and the departure from Vegard's law may be the distortion's.", "Among measured and predicted phases the hull is of Ag3AsO4 (C2/c) and Ag3PO4 (C2/c), and lies 9 meV per atom below the end members in this structure, from which the mixing energy is taken.", "The structure is the supercell's average, in Ag3AsO4's symmetry, and the atoms lie up to 0.31 Å from its sites. A learned potential took the relaxation's first steps, and DFT finished it.", "The formation energy is relative to fcc Ag, black As (not its usual form), black P (measured enthalpies usually start from red P or else from white P, which lies higher) and O₂ molecules.", "The Ag₃PO₄ on the hull lies 12 meV per atom below a measured form, which is in space group P-43n (COD 1007043)."]}, "run_times": {"this_property": ["r²SCAN single point, 9 runs (16 atoms): from 10 s (5×5×5 k-mesh, light settings) to 25 s (5×5×5 k-mesh, spin-polarised, light settings) on 4 vCPUs (AMD EPYC), summing to 2.5 min.", "r²SCAN single point, 4 runs (spin-polarised, light settings): from 10 s (16 atoms, 5×5×5 k-mesh) to 18 s (32 atoms, 54 k-points) on 16 vCPUs (AMD EPYC), summing to 60 s.", "r²SCAN relaxation (16 atoms, 5×5×5 k-mesh, 4 steps): 17 s on 4 vCPUs (AMD EPYC).", "r²SCAN single point with band energies, 2 runs (16 atoms, 256 k-points, bands at 72 k-points): 10 to 12 s each on 16 vCPUs (AMD EPYC).", "r²SCAN single point with band energies, 2 runs (16 atoms, 256 k-points): 22 s (bands at 12 k-points) and 24 s (bands at 20 k-points) on 4 vCPUs (AMD EPYC).", "The learned potential PET-MAD, first guess at the structure, which DFT may not use (16 atoms): 13 s on 4 vCPUs (AMD EPYC).", "r²SCAN single point, 6 runs (16 atoms): from 10 s (54 k-points, light settings) to 28 s (64 k-points) on 4 vCPUs (Intel Xeon), summing to 2.1 min.", "r²SCAN relaxation (16 atoms, 5×5×5 k-mesh, 5 steps): 24 s on 4 vCPUs (Intel Xeon).", "r²SCAN relaxation (128 atoms, 2×2×2 k-mesh, 5 steps): 4.8 min on 16 vCPUs (Intel Xeon).", "r²SCAN single point with band energies, 5 runs (16 atoms): from 10 s (8 k-points, bands at 2 k-points) to 40 s (5×5×5 k-mesh, bands at 36 k-points) on 4 vCPUs (Intel Xeon), summing to 2.0 min.", "r²SCAN single point with band energies (128 atoms, 1 k-point, bands at 3 k-points): 17 s on 16 vCPUs (AMD EPYC).", "The learned potential PET-MAD, relaxations of the shaken end members, with the choice of their supercell (128 atoms): 4.1 min on 4 vCPUs (AMD EPYC).", "HSE06 single point with band energies, 4 runs (16 atoms, bands at 2 k-points): from 29 s (54 k-points) to 74 s (5×5×5 k-mesh) on 16 vCPUs (Intel Xeon), summing to 3.1 min.", "icet and the learned potential PET-MAD, search for a special quasirandom structure, and its relaxation to start DFT from (128 atoms): 2.4 min on 4 vCPUs (AMD EPYC).", "r²SCAN+SOC single point with band energies, 2 runs (16 atoms, 8 k-points, bands at 2 k-points): 31 to 44 s each on 4 vCPUs (Intel Xeon).", "HSE06 single point with unfolded bands (128 atoms, 1 k-point, bands at 2 k-points): 29 min on 32 vCPUs (Intel Xeon).", "Together these used 19 vCPU-hours.", "Its runs, timed or not, include those on its pure end members."]}}